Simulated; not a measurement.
{"formula": "RbGaH2AsO4F3", "space_group": "C2/c", "property": "Bader charges", "method": {"name": "r²SCAN, with Bader's analysis of the density", "program": "our DFT code", "known_error": "In our tests on over 100 crystals, our DFT code's and VASP's mean charges of an element differed by 0.01 e in the median, and by about 0.3 e at most, in perchlorates, where our DFT code's match a calculation with all the electrons."}, "notes": ["A Bader charge is not an oxidation state: in a salt it's usually smaller, and in an alloy it also counts how the atoms share the space.", "Our own script averages the atoms' charges, and gives any maximum of the density on a bond between two like atoms of a non-metal or metalloid to those atoms.", "The remaining notes are on the crystal's structure and ground state.", "The gap in r²SCAN is typically 20 to 30% too narrow, by our tests."], "structure": {"cell": {"a": 11.887, "b": 8.628, "c": 7.281, "beta": 120.76}, "sites": [["Rb", "4c", 0.25, 0.25, 0], ["Ga", "4a", 0, 0, 0], ["H", "8f", 0.2014, 0.4123, 0.4188], ["As", "4e", 0, 0.3022, 0.25], ["O", "8f", 0.0645, 0.2001, 0.132], ["O", "8f", 0.1214, 0.4236, 0.4286], ["F", "4e", 0, 0.9173, 0.25], ["F", "8f", 0.1735, 0.0661, 0.6095]], "relaxed_in": "r²SCAN", "starting_structure": "a calculated one from the Materials Cloud three-dimensional crystals database, as copied in the data set Massive Atomic Diversity"}, "values": {"mean_charges_e": {"Rb": 0.92, "Ga": 2.16, "H": 0.67, "As": 2.87, "O": -1.23, "F": -0.79}, "mean_basin_volumes_Å3": {"Rb": 25.7, "Ga": 6.6, "H": 1.5, "As": 7.6, "O": 17.7, "F": 14.5}}, "ground_state": {"method": "r²SCAN", "program": "our DFT code", "energy_above_hull_meV_per_atom": 0, "magnetic_order": "none"}, "notes_on_the_results": {"notes": ["The basins leave out 2% of the cell, where the density is under 0.001 electrons per bohr³."]}, "run_times": {"this_property": ["Our DFT code, r²SCAN single point with Bader charges (24 atoms, 5×5×5 k-mesh): 14 s on 16 vCPUs (AMD EPYC)."]}}